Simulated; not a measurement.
{"formula": "Ba4Sn3MoO12", "space_group": "I4/mmm", "property": "electric field gradients and quadrupole couplings", "method": {"name": "r²SCAN+U (U = 2.7 eV on Mo)", "program": "dft", "known_error": "In our tests on 74 crystals, none a known magnet or with a U, 83 quadrupole couplings lay typically 10% from the measured ones, but small ones can be far off, and in four salts with nearly degenerate d orbitals Fe's Mössbauer splittings were mostly 1.6 to 3 times too large."}, "notes": ["The gradients are for atoms at rest. Vzz is the tensor's principal value of largest size. A coupling is the size of eQVzz/h, for the isotope's tabulated quadrupole moment Q (Stone, IAEA, INDC(NDS)-0833, 2021). A site's number counts its element's sites in the structure's order.", "Spin–orbit coupling is left out, which can move the gradients at and beside Sn. In our tests it moved some heavy elements' by next to nothing, and Bi's in Bi₂Se₃ by over half.", "The gradients are those of the magnetic state, whose order, uneven filling of the orbitals or slight distortion can give a site a gradient or an asymmetry that the structure's symmetry forbids. Where it makes a site's atoms differ, the largest is given. An NQR line leaves out the hyperfine field of that order, which would split it.", "The remaining notes are on the crystal's structure and ground state.", "The gap in r²SCAN+U may be too narrow, but a U on Mo or W can also open a gap in a crystal that is really a metal.", "r²SCAN+U can choose the wrong magnetic order, or give one to a crystal that really has none.", "With a U, an order of the d orbitals can distort a crystal far more than it really does."], "caution": "Some of these results are doubtful; see the notes after them.", "structure": {"cell": {"a": 8.218, "c": 8.305}, "sites": [["Ba", "8f", 0.25, 0.25, 0.25], ["Sn", "2a", 0, 0, 0], ["Sn", "4c", 0, 0.5, 0], ["Mo", "2b", 0, 0, 0.5], ["O", "4d", 0, 0.5, 0.25], ["O", "4e", 0, 0, 0.2458], ["O", "8i", 0.2518, 0, 0], ["O", "8j", 0.2535, 0.5, 0]], "relaxed_in": "r²SCAN+U (U = 2.7 eV on Mo)", "starting_structure": "a calculated one from the Alexandria database"}, "values": {"sites": {"Ba": {"Vzz_1e21_V_per_m2": 1.44, "asymmetry": 0.82, "isotope": "137Ba", "quadrupole_coupling_size_MHz": 8.23, "highest_NQR_line_MHz": 4.55}, "Sn1": {"Vzz_1e21_V_per_m2": -5.19, "asymmetry": 0.0}, "Sn2": {"Vzz_1e21_V_per_m2": -3.57, "asymmetry": 0.35}, "Mo": {"Vzz_1e21_V_per_m2": -11.4, "asymmetry": 0.0, "isotope": "95Mo", "quadrupole_coupling_size_MHz": 6.06, "highest_NQR_line_MHz": 1.82}, "O1": {"Vzz_1e21_V_per_m2": 10.6, "asymmetry": 0.0, "Vzz_axis": "along c (towards a neighbouring Sn)", "isotope": "17O", "quadrupole_coupling_size_MHz": 6.53, "highest_NQR_line_MHz": 1.96}, "O2": {"Vzz_1e21_V_per_m2": 9.4, "asymmetry": 0.0, "Vzz_axis": "along c (along its bonds to Mo and Sn)", "isotope": "17O", "quadrupole_coupling_size_MHz": 5.82, "highest_NQR_line_MHz": 1.75}, "O3": {"Vzz_1e21_V_per_m2": 10.5, "asymmetry": 0.04, "Vzz_axis": "at right angles to c (towards a neighbouring Sn)", "isotope": "17O", "quadrupole_coupling_size_MHz": 6.51, "highest_NQR_line_MHz": 1.95}, "O4": {"Vzz_1e21_V_per_m2": 7.57, "asymmetry": 0.46, "Vzz_axis": "at right angles to c (along its bonds to Mo and Sn)", "isotope": "17O", "quadrupole_coupling_size_MHz": 4.68, "highest_NQR_line_MHz": 1.35}}}, "ground_state": {"method": "r²SCAN+U", "program": "dft", "energy_above_hull_meV_per_atom": 12, "magnetic_order": "antiferromagnetic", "kind_of_order_is_decided_in_this_method": false}, "notes_on_the_results": {"notes": ["By Löwdin's projections, O1's p orbital along the axis of Vzz holds 1.52 electrons, and the two across it 1.78 each on average; O2's p orbital along the axis of Vzz holds 1.54 electrons, and the two across it 1.76 each on average; O3's p orbital along the axis of Vzz holds 1.53 electrons, and the two across it 1.78 each on average. These counts move charge from anions to cations, so they compare only between sites with like neighbours, and to about 0.03 electron. In our tests such counts followed large changes of a gradient, but not always those of about 10%.", "Where the asymmetry is near 1, Vzz's sign and axis say little.", "The remaining notes are on the crystal's structure and ground state.", "The crystal's relaxation began in space group Im-3m with 20 atoms in the primitive cell, and didn't keep that symmetry.", "The magnetic order is undecided, since the lowest states are too close to rank with confidence. The spins lie 7.1 Å or more apart and hardly couple, so they would be paramagnetic at all but the lowest temperatures.", "The gap depends on the order: in r²SCAN+U and on the same k-points, another state, with a net moment of 2.0 μB per formula unit, has a gap that is 0.11 eV narrower.", "The electrons with a U may settle in several states, and this is the lowest that a search found in this cell."]}, "run_times": {"this_property": ["r²SCAN+U single point with electric field gradients (40 atoms, 96 k-points, spin-polarised): 52 s on 16 vCPUs (AMD EPYC).", "r²SCAN+U single point (40 atoms, 96 k-points, spin-polarised): 76 s on 16 vCPUs (AMD EPYC).", "Together these used 34 vCPU-minutes."]}}